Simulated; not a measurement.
{"material": "amorphous B₄₉C₃₀H₂₁ at 2.395 g/cm³", "family": "covalent amorphous films", "design": {"base": "B", "second": "C", "second_percent": 30, "third": "H", "third_percent": 21, "fourth": null, "fourth_percent": 0, "packing": 97}, "nominal_atomic_percent": {"B": 49.0, "C": 30.0, "H": 21.0}, "method": "Learned potentials (NEPs) cooled 6 melts of about 119 atoms (starting temperature 2800 to 3700 K) at 8.2 to 500 K/ps, at the design's density. Of several coolings of each, the amorphous one of lowest energy was annealed by the learned potential PET-MAD. The amorphous ones were 6 from NEP89. r²SCAN+rVV10 then relaxed each glass's atoms at 0 K. Springs hindered gas molecules from forming while it was hot, and where there is Si they also hinder any O from bonding to C or H. The density is an input. So fast a quench leaves far more dangling bonds than a real film has, and the composition may really crystallise or unmix. VASP then calculated the cells in r²SCAN+rVV10 at one k-point, without spin. A cell counts as relaxed if no force is over 0.15 eV/Å. A learned potential proposes how the ions follow a strain or a field, and directions in which it slides are pinned. That can leave one cell's modulus a fifth too high. The moduli are Voigt's averages, an upper bound. Neighbours are counted within 0.4 Å of the sum of their covalent radii but not across four-membered rings, and their means are over the atoms other than hydrogen. The mean bond length averages each kind of bond's median, and leaves out bonds to hydrogen. The formation energy is from the elements' crystals and molecules, whose runs had their own cutoff and k-meshes, with no correction. The electrons' responses are plain r²SCAN's. The spectrum is of independent electrons on a finer mesh, with the empty bands raised by HSE06's shift. The index is at 633 nm, from ε∞ in a finite field, with that spectrum's dispersion. A defect's absorption can pull a cell's index below √ε∞.", "check_against_measurements": {"summary": "Against measurements on deposited films, at their measured densities, this method's mean error, and its root-mean-square error in a change, were: Young's modulus 15% high and 31% (9 cases, and 4 with no value); index 31% high and 76% (10 cases, and 7 with no value); dielectric constant κ 4% low and 23% (13 cases, and 1 with no value). Over amorphous materials of all sorts, they were 1% high and 2% for 50 bond lengths, and 1% high and 13% for 53 coordination numbers. The index did no better than predicting no change. No formation energy or thermal conductivity was compared.", "properties": {"Young's modulus": {"bar": "missed, with an error in a change of 31%, against a bar of 22% and 143% for predicting no change", "least_change_taken_as_resolved": "37%"}, "dielectric constant κ": {"bar": "missed, with an error in a change of 23%, against a bar of 15% and 40% for predicting no change", "least_change_taken_as_resolved": "27%"}, "mean bond length": {"bar": "missed, with an error in a change of 2.7% among films, against a bar of 2% and 22% for predicting no change", "least_change_taken_as_resolved": "4%"}, "mean coordination number": {"bar": "missed, with an error in a change of 13% (15% among films), against a bar of 10% and 69% for predicting no change", "least_change_taken_as_resolved": "17%"}}, "failed": {"refractive index": "an error in a change of 76%, against a bar of 3.5% and 18% for predicting no change"}}, "density_g_per_cm3": {"mean": 2.395, "standard_error": 0.0, "cells": 6}, "youngs_modulus_gpa": {"mean": 313.561, "standard_error": 7.336, "cells": 5}, "mean_coordination": {"mean": 4.746, "standard_error": 0.079, "cells": 6}, "mean_bond_length_angstrom": {"mean": 1.665, "standard_error": 0.005, "cells": 6}, "formation_energy_ev_per_atom": {"mean": 0.287, "standard_error": 0.015, "cells": 6}, "pressure_gpa": {"mean": 13.947, "standard_error": 0.381, "cells": 6}, "reuss_lower_bound_on_youngs_modulus_gpa": 302.312, "neighbours": {"B": {"B": {"number": 3.103, "median_distance_angstrom": 1.777}, "C": {"number": 1.74, "median_distance_angstrom": 1.59}, "H": {"number": 0.237, "median_distance_angstrom": 1.288}}, "C": {"B": {"number": 2.846, "median_distance_angstrom": 1.59}, "C": {"number": 0.897, "median_distance_angstrom": 1.513}, "H": {"number": 0.458, "median_distance_angstrom": 1.088}}, "H": {"B": {"number": 0.553, "median_distance_angstrom": 1.288}, "C": {"number": 0.653, "median_distance_angstrom": 1.088}}}, "notes_on_the_results": {"remarks": ["Cell 1 gave no response to a field. Its ε∞ was very uneven or far too large, as a level in the gap can make it, and is left out.", "Cell 2 gave no response to a field. Its ε∞ was very uneven or far too large, as a level in the gap can make it, and is left out.", "Cell 4 gave no response to a field. Its ε∞ was very uneven or far too large, as a level in the gap can make it, and is left out.", "Cell 6 gave no elastic constants. The learned potential, which proposes the ions' moves, kept sliding into other minima.", "HSE06's highest filled and lowest empty levels at Γ, which may be a defect's, lie 1.12, 0.88, 1.31, 0.64 eV apart in the cells. It puts the six levels on each side of the gap 0.59 eV further apart, on average, than r²SCAN does."]}, "run_times": ["melt and quenches on learned NEPs in LAMMPS, and an anneal on PET-MAD-S 1.6, 6 runs (117 to 120 atoms): 6,226 to 6,952 s each on 4 vCPUs (AMD EPYC).", "r²SCAN+rVV10 relaxation in VASP, 6 runs (117 to 120 atoms): 652 to 1,940 s each on 16 vCPUs (AMD EPYC, Intel Xeon).", "r²SCAN response to a field in VASP, 4 runs (117 to 120 atoms): 352 to 1,550 s each on 16 vCPUs (AMD EPYC, Intel Xeon).", "r²SCAN+rVV10 force constants in VASP, 3 runs (117 to 120 atoms): 474 to 919 s each on 16 vCPUs (AMD EPYC).", "r²SCAN+rVV10 elastic constants in VASP, 5 runs (117 to 120 atoms): 622 to 1,699 s each on 16 vCPUs (AMD EPYC, Intel Xeon).", "HSE06 levels in VASP, 4 runs (117 to 120 atoms): 48 to 67 s each on 16 vCPUs (AMD EPYC, Intel Xeon).", "r²SCAN optical spectrum in VASP, 4 runs (117 to 120 atoms): 128 to 317 s each on 16 vCPUs (AMD EPYC).", "r²SCAN+rVV10 force constants in VASP, with no result: 532 s on 16 vCPUs (AMD EPYC).", "r²SCAN+rVV10 elastic constants in VASP, with no result: 486 s on 16 vCPUs (AMD EPYC)."]}